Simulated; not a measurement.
{"formula": "Y3Pd2In", "space_group": "P4/mmm", "property": "plasma frequency and Fermi velocity", "method": {"name": "r²SCAN", "program": "The DFT code and BoltzTraP2 26.3.1", "known_error": "In our tests on 28 metals, its plasma frequencies missed the measured ones by 13% in the median and were mostly too high, most of all in the magnets Fe and FeSn, at 1.7 and 2.6 times the measured."}, "notes": ["BoltzTraP2 interpolated the bands from 140 irreducible k-points. The sums over the Fermi surface are at 300 K, without spin–orbit coupling. The plasma frequency is Drude's, unscreened. All electrons are taken to have one mean free path λ, which isn't calculated. Correlations that make electrons heavier are left out."], "values": {"plasma_frequency_eV": 4.94, "rms_fermi_velocity_1e5_m_per_s": 6.13, "resistivity_times_mean_free_path_1e-16_ohm_m2": 12.8, "lowest_plasma_frequency_eV": 4.52, "highest_plasma_frequency_eV": 5.13, "resistivity_times_mean_free_path_along_best_axis_1e-16_ohm_m2": 11.8, "resistivity_times_mean_free_path_along_worst_axis_1e-16_ohm_m2": 15.8}, "structure": {"cell": {"a": 3.521, "c": 11.21}, "sites": [["Y", "1a", 0, 0, 0], ["Y", "2g", 0, 0, 0.3099], ["Pd", "2h", 0.5, 0.5, 0.1586], ["In", "1d", 0.5, 0.5, 0.5]], "relaxed_in": "r²SCAN", "starting_structure": "a calculated one from the Alexandria database"}, "ground_state": {"method": "r²SCAN", "program": "dft", "energy_above_hull_meV_per_atom": 40, "magnetic_order": "none"}, "notes_on_the_results": {"notes": ["The plasma frequency is 5.13 eV in the ab plane and 4.52 along c, with a root mean square of 4.94. On their own k-mesh, these sums have 0.57 states per eV and atom at the Fermi level.", "The resistivity times λ is 11.8 × 10⁻¹⁶ Ω m² in the ab plane and 15.8 along c, with a harmonic mean of 12.8."]}, "run_times": {"this_property": ["r²SCAN single point with band energies, 2 runs (6 atoms, 324 k-points): 15 s (bands at 72 k-points) and 17 s (bands at 140 k-points) on 4 vCPUs (AMD EPYC).", "r²SCAN single point with band energies (6 atoms, 324 k-points, bands at 320 k-points): 8 s on 16 vCPUs (AMD EPYC).", "BoltzTraP2, band interpolation and Boltzmann transport, 2 runs (6 atoms, 5 bands): 6 s (72 irreducible k-points) and 6 s (140 irreducible k-points) on 4 vCPUs (AMD EPYC).", "Together these used 5.1 vCPU-minutes."]}}